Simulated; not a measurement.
{"formula": "DyZnGa", "space_group": "P6_3/mmc", "property": "optical response and colour of a metal", "method": {"name": "r²SCAN", "program": "our DFT code", "known_error": "In our tests on 21 metals, its reflectance near 633 nm missed the measured one by 4 percentage points in the median, but by 19 to 28 in copper, TiN and AuAl₂, and in an earlier test by 38 in VN."}, "notes": ["The spectrum is that of independent particles, without local fields or spin–orbit coupling. The free electrons' damping isn't calculated, but taken as 0.1 eV. The transitions between bands are smeared by 0.1 eV, and their lifetimes, which would smooth peaks and dips, are left out.", "A reflectance is a flat surface's at normal incidence, and the colour is that of its mirror reflection in daylight. They and ε are means over polarisations. The film is free-standing and has that mean ε, and the sunlight is AM1.5G. The sphere is far smaller than the wavelength, and a value for a range is a mean over photon energy. The dip is the lowest clear local minimum from 390 to 750 nm, and its place is only rough.", "The 4f electrons of Dy are held in the core, so every transition from or to them is missing.", "The lowest plasmon is taken as the first energy at which ε₁ rises through zero with an ε₂ under 2, or under 5 if that zero is sharp. The strongest peak of energy loss can lie far higher. Over 8 eV ε₁ often grazes zero, so the plasmon can be many eV wide, and another zero could have counted. Its energy hasn't been tested against measurement.", "The remaining notes are on the crystal's structure and ground state.", "A real form can lie above another if it is made at high pressure or temperature. DFT can also misrank two forms, as r²SCAN puts rutile above anatase, and hcp Co above bcc.", "Dy is calculated as trivalent, with its 4f electrons held in the core, so their moment and levels are left out. Its PAW file is pslibrary's, regenerated with an added f projector that was set by agreement with VASP."], "caution": "The crystal's structure or ground state is in some doubt; see the notes after the results.", "structure": {"cell": {"a": 4.341, "c": 7.301}, "sites": [["Dy", "2a", 0, 0, 0], ["Zn", "2c", "1/3", "2/3", 0.25], ["Ga", "2d", "1/3", "2/3", 0.75]], "relaxed_in": "r²SCAN", "starting_structure": "a calculated one from the Materials Project"}, "values": {"unscreened_plasma_energy_of_free_electrons_eV": 3.92, "least_unscreened_plasma_energy_over_polarisations_eV": 2.64, "polarisation_of_plasmon_and_onset": "across c", "lowest_plasmon_eV": 13.97, "interband_onset_eV": null, "reflectance_percent": {"450 nm": 37, "550 nm": 44, "633 nm": 56, "650 nm": 57}, "permittivity_at_633_nm": {"ε1": -4.9, "ε2": 13}, "dip_in_reflectance": {"wavelength_nm": 440, "reflectance_percent": 37}, "interband_ε2": {"0.5 eV": 128, "0.75 eV": 33, "1 eV": 18, "1.25 eV": 22, "1.5 eV": 24, "2 eV": 12, "3 eV": 11, "5 eV": 10}, "plasmonic_quality_−ε1/ε2_at_633_nm": 0.38, "colour_CIELAB": {"L*": 73, "a*": 6, "b*": 10, "C*": 11}, "sunlight_absorbed_by_an_opaque_piece_percent": 44, "daylight_through_a_10_nm_film_percent": 39, "width_of_hyperbolic_range_eV": 0.08, "absorption_of_a_small_sphere_in_water_um2_per_um3": {"400 to 700 nm": 20, "700 to 1350 nm": 6.2}, "mean_interband_ε2_from_800_to_2500_nm": 35}, "ground_state": {"method": "r²SCAN", "program": "our DFT code", "energy_above_hull_meV_per_atom": 29, "magnetic_order_without_4f_moments": "none"}, "notes_on_the_results": {"notes": ["The free electrons' plasma energy is 3.92 eV (4.4 across c and 2.6 along c). The plasmon is given for light polarised across c, where the crystal conducts best. That polarisation's ε₁ first rises through zero at 1.03 eV, but with an ε₂ of 14 that is too damped to count as a plasmon. The lowest zero that is sharp, or has little loss, is the plasmon at 13.97 eV.", "Up to 8 eV, the mean ε₂ of the transitions between bands has local peaks of 131 at 0.5 eV, 24 at 1.4 eV and 16 at 4.3 eV. For light polarised across c, the ε₂ of the transitions between bands is already over 1 at 0.3 eV, the lowest energy that is looked at, so no onset is given. A clear window, in which it stays under 1 just above the plasmon, is looked for only where the plasmon lies under 5 eV.", "The absorption of a small sphere of it in water has no strong, clear peak between 0.5 and 5 eV, but rises to 54 μm² per μm³ by 5 eV. The sphere's plasmon needs ε₁ near −3.5 and a small ε₂.", "From 0.3 eV, the lowest energy that is looked at, to 0.38 eV the crystal is hyperbolic: ε₁ is negative for one polarisation and positive for another, and in both larger in size than ε₂. The loss matters least at 0.30 eV, where ε is −157 + 125i across c and 141 + 82i along c. Its upper end is set by the positive ε₁, and just beyond it ε is 180 + 182i along c.", "The remaining notes are on the crystal's structure and ground state.", "The crystal lies 29 meV per atom above another structure of this formula, one built by analogy with a form of ErZnGa, in space group P6_3mc."]}, "run_times": {"this_property": ["Our DFT code, r²SCAN single point with independent-particle optics (6 atoms, 600 k-points, 45 empty bands): 12 min on 4 vCPUs (AMD EPYC)."]}}